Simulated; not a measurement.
{"formula": "CaAu2Ga2", "space_group": "I4/mmm", "property": "plasma frequency and Fermi velocity", "method": {"name": "r²SCAN", "program": "The DFT code and BoltzTraP2 26.3.1", "known_error": "In our tests on 28 metals, its plasma frequencies missed the measured ones by 13% in the median and were mostly too high, most of all in the magnets Fe and FeSn, at 1.7 and 2.6 times the measured."}, "notes": ["BoltzTraP2 interpolated the bands from 444 irreducible k-points. The sums over the Fermi surface are at 300 K, without spin–orbit coupling. The plasma frequency is Drude's, unscreened. All electrons are taken to have one mean free path λ, which isn't calculated. Correlations that make electrons heavier are left out."], "caution": "The crystal's structure or ground state is in some doubt; see the notes after the results.", "values": {"plasma_frequency_eV": 6.35, "rms_fermi_velocity_1e5_m_per_s": 8.74, "resistivity_times_mean_free_path_1e-16_ohm_m2": 11.1, "lowest_plasma_frequency_eV": 6.32, "highest_plasma_frequency_eV": 6.42, "resistivity_times_mean_free_path_along_best_axis_1e-16_ohm_m2": 10.8, "resistivity_times_mean_free_path_along_worst_axis_1e-16_ohm_m2": 11.8}, "structure": {"cell": {"a": 4.481, "c": 10.16}, "sites": [["Ca", "2a", 0, 0, 0], ["Au", "4d", 0, 0.5, 0.25], ["Ga", "4e", 0, 0, 0.3775]], "relaxed_in": "r²SCAN", "starting_structure": "a calculated one from the Alexandria database"}, "ground_state": {"method": "r²SCAN", "program": "dft", "energy_above_hull_meV_per_atom": 31, "magnetic_order": "none"}, "notes_on_the_results": {"notes": ["The plasma frequency is 6.32 eV in the ab plane and 6.42 along c, with a root mean square of 6.35. On their own k-mesh, these sums have 0.41 states per eV and atom at the Fermi level.", "The resistivity times λ is 10.8 × 10⁻¹⁶ Ω m² in the ab plane and 11.8 along c, with a harmonic mean of 11.1.", "The remaining notes are on the crystal's structure and ground state.", "The crystal lies 31 meV per atom above another structure of this formula, one built by analogy with a form of SrAu₂Ga₂, in space group P4/nmm."]}, "run_times": {"this_property": ["r²SCAN single point with band energies, 4 runs (5 atoms, 432 k-points): from 17 s to 43 s (both of those: bands at 320 k-points) on 4 vCPUs, summing to 1.8 min.", "r²SCAN single point with band energies (5 atoms, 432 k-points, bands at 444 k-points): 9 s on 16 vCPUs (AMD EPYC).", "BoltzTraP2, band interpolation and Boltzmann transport, 3 runs (5 atoms, 4 bands): from 8 s (180 irreducible k-points) to 10 s (444 irreducible k-points) on 4 vCPUs, summing to 27 s.", "Together these used 11 vCPU-minutes."]}}